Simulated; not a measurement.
{"formula": "BaLaInS4", "space_group": "P2_1/m", "property": "electric field gradients and quadrupole couplings", "method": {"name": "r²SCAN+rVV10", "program": "dft", "known_error": "In our tests on 74 crystals, 83 quadrupole couplings of various elements lay typically 10% from the measured ones, and within 25% four times in five, though small ones can be far off."}, "notes": ["The gradients are for atoms at rest. Vzz is the tensor's principal value of largest size. A coupling is the size of eQVzz/h, for the isotope's tabulated quadrupole moment Q (Stone, IAEA, INDC(NDS)-0833, 2021). A site's number counts its element's sites in the structure's order.", "Spin–orbit coupling is left out, which can move the gradients at and beside In. In our tests it moved some heavy elements' by next to nothing, and Bi's in Bi₂Se₃ by over half.", "The remaining notes are on the crystal's structure and ground state.", "The gap in r²SCAN+rVV10 is typically 20 to 30% too narrow, by our tests."], "caution": "Some of these results are doubtful; see the notes after them.", "values": {"sites": {"Ba": {"Vzz_1e21_V_per_m2": -7.33, "asymmetry": 0.28, "isotope": "137Ba", "quadrupole_coupling_size_MHz": 41.8, "highest_NQR_line_MHz": 21.2}, "La": {"Vzz_1e21_V_per_m2": -11.4, "asymmetry": 0.97, "isotope": "139La", "quadrupole_coupling_size_MHz": 56.9, "highest_NQR_line_MHz": 10.9}, "In": {"Vzz_1e21_V_per_m2": -4.76, "asymmetry": 0.86, "Vzz_axis": "along a", "isotope": "115In", "quadrupole_coupling_size_MHz": 88.8, "highest_NQR_line_MHz": 13.9}, "S1": {"Vzz_1e21_V_per_m2": 7.84, "asymmetry": 0.19, "isotope": "33S", "quadrupole_coupling_size_MHz": 13.2, "highest_NQR_line_MHz": 6.62}, "S2": {"Vzz_1e21_V_per_m2": 8.91, "asymmetry": 0.01, "isotope": "33S", "quadrupole_coupling_size_MHz": 14.9, "highest_NQR_line_MHz": 7.47}, "S3": {"Vzz_1e21_V_per_m2": 6.64, "asymmetry": 0.27, "isotope": "33S", "quadrupole_coupling_size_MHz": 11.1, "highest_NQR_line_MHz": 5.64}}}, "structure": {"cell": {"a": 6.905, "b": 6.819, "c": 8.552, "beta": 107.59}, "sites": [["Ba", "2e", 0.2498, 0.25, 0.0586], ["La", "2e", 0.2235, 0.25, 0.5563], ["In", "2e", 0.7625, 0.25, 0.6813], ["S", "2e", 0.5434, 0.25, 0.401], ["S", "2e", 0.5623, 0.25, 0.8685], ["S", "4f", 0.0138, 0.514, 0.7297]], "relaxed_in": "r²SCAN+rVV10", "starting_structure": "a calculated one from the Alexandria database"}, "ground_state": {"method": "r²SCAN+rVV10", "program": "dft", "energy_above_hull_meV_per_atom": 88, "magnetic_order": "none"}, "notes_on_the_results": {"notes": ["By Löwdin's projections, In's p orbital along the axis of Vzz holds 0.59 electrons, and the two across it 0.57 each on average. These counts move charge from anions to cations, so they compare only between sites with like neighbours, and to about 0.03 electron. In our tests an imbalance of under 0.2 electron followed the gradient poorly.", "Where the asymmetry is near 1, Vzz's sign and axis say little."]}, "run_times": {"this_property": ["r²SCAN+rVV10 single point with electric field gradients (14 atoms, 96 k-points): 11 s on 16 vCPUs (AMD EPYC).", "r²SCAN+rVV10 single point (14 atoms, 96 k-points): 13 s on 16 vCPUs (AMD EPYC).", "Together these used 6.4 vCPU-minutes."]}}